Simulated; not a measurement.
{"series": "Guests put into the same voids of amorphous Ti₄₇N₃₃O₂₀, in which only the guest changes", "guest": "Mg", "host": "amorphous Ti₄₇N₃₃O₂₀", "what": "One extra Mg atom, put in turn into each cell's roomiest void and the roomiest that lies 4.5 Å or more from that, and the lowest way that was found out of the place in which it comes to rest. That can be the site of a host atom, which it has pushed away. These are single hops, often uphill or with neighbours moving too, and not a path across the film.", "method": "Plane-wave PAW DFT in our DFT code, in neutral cells at the host's own lattice, with a Gaussian smearing of 0.1 eV and no vibrational terms. r²SCAN relaxed the atoms to about 0.025 eV/Å, and ran climbing-image elastic bands to 0.06, at the one k-point (¼, ¼, ¼) and without the program's default test that a top has only one unstable direction. Its energies are single points with a search for lower electronic states, on a shifted 2×2×2 mesh, with a smooth cutoff centred on 540 eV, and are extrapolated to no smearing. PBEsol and RPBE have the same structures, scaled to the host's volume in that functional, with no relaxation or search of their own, so a very low barrier can come out negative. They start from r²SCAN's state, or for a foreign guest from V to Ni afresh, with a moment on it.", "search": "The learned potential PET-MAD-S 1.6 let the guest fall, up to six times, to any lower state that it found within 2 Å or behind a barrier under 0.3 eV. It then pulled it in up to 16 directions until it rested in a well 2 Å or more away, and relaxed up to six of those paths. r²SCAN ran up to four of the lowest. From r²SCAN's start, another learned potential then made bands to up to 32 points around the guest, and r²SCAN ran up to three of the lowest. Where r²SCAN met a lower start, both searches proposed again from there, for up to six rounds in all. r²SCAN's lowest band from the last start that moves the guest 1.8 Å or more is given, with any that ends in a well preferred.", "definitions": "The solution energy is the cell's with the guest, less the host's and that of an atom of the guest's element. Where the host relaxed to a lower state once the guest was taken out, that state is the reference (host_settled_by_eV). The barrier is the path's top over its start, and the top over the element is the sum of those two. Any settling of the glass along the path counts in its top and end. An element's reference is its crystal, relaxed in each functional: hexagonal close-packed Mg. A rate is (kT/h) exp(−barrier/kT), with that prefactor assumed, for a guest that is already at the start. It ignores the hop back, and so is no rate of diffusion. Neighbours lie within 0.45 Å of the sum of the two covalent radii. Charges and volumes are Bader's, and are null where the program warned of unstable basins at or beside the guest, and for Be, whose charges proved erratic. Moments are Hirshfeld's, and in a host that is otherwise no magnet a small one on the cell alone may be an artefact. atoms_near lists those within 3.6 Å of the guest, by their x, y and z from it in Å. band is at the one k-point, and gives each image's distance of the guest from its start in Å, and its energy in eV. Of the other bands, an unfinished one was usually stopped as too high, so its top is no saddle, and one to no well ends under 0.05 eV below its top. band's_warnings are the program's own codes. estimated_change_at_a_relaxed_volume_eV comes from the pressures and the bulk modulus, and isn't included in any value.", "lab_check": "This missed its check. It rests on three loose measurements of Cu's activation energy, with a mark of 25% on average. The last probably includes the energy of solution, and our mean top over the element is 58% under it. We found no value that we could use for amorphous Ta–N, Ta–Si–N, Ti–Si–N, W–N or a carbide. In 32 scored cases in metallic glasses the same barrier was on average 53% off, and too low in all. So these single hops' barriers and rates shouldn't be taken for those of long-range diffusion. No solution energy was checked.", "known_errors": "Sites differ, so in nitrides and carbides a case's mean solution energy has a standard error of about 0.24 eV (34% of its typical size), and its mean barrier one of 0.23 eV (18%). In other hosts those are 0.16 eV (26%) and 0.18 eV (16%). A missed path leaves a barrier too high, and a missed site leaves a solution energy too high and usually its barrier too low. A settling of the glass that no run exposed counts as binding, and leaves a solution energy too low. The later rounds of the search lowered the first round's top by over 0.1 eV in 161 of 791 voids. In 5% of hops the motion across the top is chiefly the host's, so the barrier of the guest's own step may differ. In 15 cases, a search twice as hard from another seed moved 90 solution energies by a mean of 0.24 eV (31% of their mean size): 22 down and 14 up by over 0.1 eV, and at worst by 2.0. It moved 88 barriers by a mean of 0.29 eV (22% of their mean size): 22 down and 24 up by over 0.1 eV, and at worst by 2.5. It moved those 15 cases' mean barriers by a mean of 0.16 eV (12% of their mean size). Going from the one k-point to the mesh moved 1309 barriers of voids and vacancies by a mean of 0.05 eV (5% of their mean size), and a 3×3×3 mesh then moved 16 voids' barriers by a mean of 0.02 eV (1% of their mean size). VASP's r²SCAN, on the same structures, differed from 23 barriers by a mean of 0.005 eV (0.5% of their mean size). The test of a top's order left 13 voids' barriers unchanged, 12 of them in metallic glasses. Three more, in trial cells of nitrides, gave no comparison, as the repeat found a lower start. No larger cell was tried.", "the_host": {"cells": "3 periodic cells with no surface, chosen from four or five for a low energy and no strong Bragg peak, though so small a cell can be partly ordered or demixed. Learned potentials quenched them from the melt (NEP89, under 1 GPa, at about 400 K/ps; PET-MAD-S 1.6 at about 700 K/ps), with springs to keep hot anions from pairing. The learned PET-MAD-S 1.6 annealed each briefly and kept whichever of 400 or more local disturbances, swaps of unlike atoms among them, lowered it, and r²SCAN relaxed it to about zero stress. Such a glass can still settle further, and a deposited film can be more porous, less pure or crystalline.", "atoms_in_a_cell": {"N": 40, "O": 24, "Ti": 56}, "in_r²SCAN_without_spin": {"density_g_cm3": 4.66, "one_cell's_rough_bulk_modulus_GPa": 180, "states_at_the_Fermi_level_per_eV_and_atom": 0.39, "mean_Bader_charges_e": {"N": -1.72, "O": -1.32, "Ti": 1.79}}}, "over_the_voids": {"solution_energy_eV": {"count": 6, "mean": {"r²SCAN": -0.08, "PBEsol": -0.27, "RPBE": 0.25}, "r²SCAN's_range": [-0.87, 0.75], "r²SCAN's_standard_error": 0.24, "methods'_agreement_beyond_0.05_eV": {"on_each_member's_sign": {"agree": 3, "disagree": 2, "too_close_to_tell": 1}, "on_each_pair's_order": {"agree": 14, "disagree": 1}}}, "barrier_eV": {"count": 6, "mean": {"r²SCAN": 1.18, "PBEsol": 1.23, "RPBE": 1.07}, "r²SCAN's_range": [0.71, 1.75], "r²SCAN's_standard_error": 0.2, "methods'_agreement_beyond_0.05_eV": {"on_each_member's_sign": {"agree": 6, "disagree": 0}, "on_each_pair's_order": {"agree": 12, "disagree": 2, "too_close_to_tell": 1}}}, "top_over_the_element_eV": {"count": 6, "mean": {"r²SCAN": 1.1, "PBEsol": 0.95, "RPBE": 1.33}, "r²SCAN's_range": [0.86, 1.45], "r²SCAN's_standard_error": 0.09, "methods'_agreement_beyond_0.05_eV": {"on_each_member's_sign": {"agree": 6, "disagree": 0}, "on_each_pair's_order": {"agree": 12, "disagree": 0, "too_close_to_tell": 3}}}}, "voids": [{"cell": 1, "doubts": ["Some of these results are doubtful; see the notes after them."], "solution_energy_eV": {"r²SCAN": -0.6, "PBEsol": -0.81, "RPBE": -0.21}, "barrier_eV": {"r²SCAN": 1.66, "PBEsol": 1.77, "RPBE": 1.43}, "top_over_the_element_eV": {"r²SCAN": 1.06, "PBEsol": 0.96, "RPBE": 1.21}, "end_over_start_eV": {"r²SCAN": 1.21, "PBEsol": 1.43, "RPBE": 1.02}, "log10_of_the_hop's_rate_per_s": {"100 °C": {"r²SCAN": -9.5, "PBEsol": -11.0, "RPBE": -6.4, "spread": 4.6}, "400 °C": {"r²SCAN": 0.7, "PBEsol": -0.1, "RPBE": 2.5, "spread": 2.6}}, "host_settled_by_eV": {"r²SCAN": 0.38}, "in_r²SCAN": {"start's_distance_from_the_void_Å": 0.9, "at_the_start": {"neighbours": {"N": {"count": 4, "shortest_Å": 2.03, "mean_Å": 2.18}, "O": {"count": 1, "shortest_Å": 2.03, "mean_Å": 2.03}, "Ti": {"count": 8, "shortest_Å": 2.7, "mean_Å": 3.03}}, "charge_e": 1.7, "volume_Å³": 5.1, "moment_μB": 0.0, "cell's_moment_μB": 0.8, "atoms_near": "N -1.01 1.27 1.21; O -0.33 1.35 -1.48; N -0.65 -1.82 -1.00; N 1.62 -0.43 -1.47; N 0.61 -1.20 1.88; Ti -0.16 -0.30 -2.68; Ti -0.32 0.43 2.73; Ti -0.31 -2.60 0.98; Ti 1.82 1.51 -1.68; Ti 1.30 -2.41 -1.37; Ti -0.32 3.15 0.12; O 1.41 1.34 2.64; Ti -2.60 -2.00 -0.61; Ti 3.34 -0.64 -0.58; Ti -2.88 1.70 0.92; N -2.27 -2.36 1.24; N -3.22 -0.33 -1.41; Ti 2.98 1.14 1.53"}, "host_atoms_displaced_over_1_Å_at_the_start": {"N": 1, "Ti": 2}, "rise_in_the_cell's_pressure_on_insertion_GPa": 0.34, "estimated_change_at_a_relaxed_volume_eV": {"solution_energy": 0.01, "barrier": -0.02}, "at_the_top": {"neighbours": {"N": {"count": 1, "shortest_Å": 1.92, "mean_Å": 1.92}, "O": {"count": 2, "shortest_Å": 1.86, "mean_Å": 1.92}, "Ti": {"count": 9, "shortest_Å": 2.61, "mean_Å": 3.08}}, "charge_e": 1.69, "volume_Å³": 5.2, "moment_μB": 0.0, "cell's_moment_μB": 0.4, "atoms_near": "O 1.83 0.23 0.26; N -1.16 -1.48 0.36; O -0.33 1.50 -1.25; Ti -1.63 2.03 0.18; Ti 2.09 -1.55 -0.78; O 1.69 -0.07 -2.24; Ti 1.85 1.75 -1.23; N -0.26 2.38 1.68; Ti -0.87 0.68 2.74; N -2.53 0.77 1.43; N 1.01 0.21 2.92; O -2.73 0.61 -1.51; Ti -2.58 -1.23 1.53; Ti 1.75 1.81 2.04; O -0.97 -1.14 -2.96; Ti -2.57 -1.54 -1.47; Ti -0.46 -3.11 1.21; Ti -1.47 0.65 -2.97; N 1.46 -3.00 0.76"}, "moving_most_across_the_top": "the guest", "at_the_end": {"neighbours": {"N": {"count": 1, "shortest_Å": 2.01, "mean_Å": 2.01}, "O": {"count": 4, "shortest_Å": 1.96, "mean_Å": 2.07}, "Ti": {"count": 6, "shortest_Å": 2.52, "mean_Å": 2.86}}, "charge_e": 1.72, "volume_Å³": 4.7, "moment_μB": 0.0, "cell's_moment_μB": 0.3}, "jump_Å": 3.58, "neighbours_left_behind": 11, "other_atoms_that_moved_over_1_Å": [], "band": [[0.0, 0.0], [0.5, 0.2], [1.2, 0.09], [1.5, 0.27], [2.1, 1.15], [2.5, 1.51], [3.0, 1.64], [3.2, 1.54], [3.6, 1.21]], "other_bands'_tops_eV": ["1.64", "2.09 (unfinished)", "2.29 (unfinished)", "2.33 (unfinished)", "2.52 (unfinished)"], "moved_with_spin": false, "rise_in_the_cell's_pressure_from_start_to_top_GPa": 1.29}, "notes_on_the_results": {"doubts": ["The host settled by 0.4 eV around this guest, so its cell is no longer quite the one that other guests met."]}}, {"cell": 1, "solution_energy_eV": {"r²SCAN": 0.75, "PBEsol": 0.46, "RPBE": 1.05}, "barrier_eV": {"r²SCAN": 0.71, "PBEsol": 0.82, "RPBE": 0.63}, "top_over_the_element_eV": {"r²SCAN": 1.45, "PBEsol": 1.27, "RPBE": 1.68}, "end_over_start_eV": {"r²SCAN": -0.47, "PBEsol": -0.25, "RPBE": -0.37}, "log10_of_the_hop's_rate_per_s": {"100 °C": {"r²SCAN": 3.4, "PBEsol": 1.8, "RPBE": 4.3, "spread": 2.5}, "400 °C": {"r²SCAN": 7.9, "PBEsol": 7.0, "RPBE": 8.4, "spread": 1.4}}, "in_r²SCAN": {"start's_distance_from_the_void_Å": 0.8, "at_the_start": {"neighbours": {"N": {"count": 3, "shortest_Å": 2.04, "mean_Å": 2.13}, "O": {"count": 2, "shortest_Å": 1.99, "mean_Å": 2.07}, "Ti": {"count": 8, "shortest_Å": 2.65, "mean_Å": 2.94}}, "charge_e": 1.7, "volume_Å³": 4.7, "moment_μB": 0.0, "cell's_moment_μB": 1.2, "atoms_near": "O -0.74 0.71 1.70; N 0.26 -1.52 -1.33; O 1.49 -0.63 1.41; N -1.90 0.47 -0.93; N 1.06 1.58 -1.07; Ti 1.72 -2.01 -0.14; Ti 1.24 1.16 2.09; Ti -0.77 2.04 -1.60; Ti -1.16 -0.57 -2.53; Ti -2.36 1.53 0.77; N 0.18 -2.88 0.97; Ti -0.92 -2.95 -0.64; Ti -2.99 -1.19 -0.12; O 3.02 -0.76 -0.83; Ti 3.00 1.20 -0.67; O -1.35 3.07 0.13; Ti -1.86 -0.32 2.98"}, "host_atoms_displaced_over_1_Å_at_the_start": {}, "rise_in_the_cell's_pressure_on_insertion_GPa": 0.2, "estimated_change_at_a_relaxed_volume_eV": {"solution_energy": 0.0, "barrier": -0.02}, "at_the_top": {"neighbours": {"N": {"count": 2, "shortest_Å": 2.07, "mean_Å": 2.18}, "O": {"count": 3, "shortest_Å": 1.96, "mean_Å": 2.05}, "Ti": {"count": 7, "shortest_Å": 2.7, "mean_Å": 2.85}}, "charge_e": 1.7, "volume_Å³": 4.8, "moment_μB": 0.0, "cell's_moment_μB": 1.7, "atoms_near": "O -0.09 1.90 0.48; O -0.76 -0.47 1.87; N 0.72 -1.94 0.05; O 2.09 0.30 0.33; N 0.60 -0.41 -2.17; Ti 1.64 -1.28 1.72; Ti -1.48 1.33 1.85; Ti -0.43 -2.06 -1.76; Ti 2.26 -0.73 -1.40; Ti -2.43 -0.09 -1.51; N -2.70 0.93 0.24; Ti 1.91 2.23 0.60; N -1.37 1.58 -2.28; O -2.24 -1.96 -0.88; Ti -1.73 2.55 -0.57"}, "moving_most_across_the_top": "the guest", "at_the_end": {"neighbours": {"N": {"count": 2, "shortest_Å": 2.06, "mean_Å": 2.11}, "O": {"count": 2, "shortest_Å": 1.89, "mean_Å": 1.93}, "Ti": {"count": 9, "shortest_Å": 2.7, "mean_Å": 2.99}}, "charge_e": 1.69, "volume_Å³": 4.8, "moment_μB": 0.0, "cell's_moment_μB": 1.4}, "jump_Å": 4.15, "neighbours_left_behind": 11, "other_atoms_that_moved_over_1_Å": [], "band": [[0.0, 0.0], [0.7, 0.14], [1.3, 0.5], [1.8, 0.75], [2.0, 0.6], [2.4, 0.41], [2.7, 0.03], [3.2, 0.11], [3.9, -0.3], [4.2, -0.44]], "other_bands'_tops_eV": ["0.75", "0.78", "0.81", "1.18 (unfinished)", "1.39 (unfinished)"], "moved_with_spin": false, "rise_in_the_cell's_pressure_from_start_to_top_GPa": 0.87}}, {"cell": 2, "solution_energy_eV": {"r²SCAN": -0.16, "PBEsol": -0.18, "RPBE": 0.19}, "barrier_eV": {"r²SCAN": 1.4, "PBEsol": 1.41, "RPBE": 1.37}, "top_over_the_element_eV": {"r²SCAN": 1.24, "PBEsol": 1.23, "RPBE": 1.56}, "end_over_start_eV": {"r²SCAN": 0.97, "PBEsol": 1.01, "RPBE": 0.97}, "log10_of_the_hop's_rate_per_s": {"100 °C": {"r²SCAN": -6.0, "PBEsol": -6.2, "RPBE": -5.6, "spread": 0.6}, "400 °C": {"r²SCAN": 2.7, "PBEsol": 2.6, "RPBE": 2.9, "spread": 0.3}}, "host_settled_by_eV": {"r²SCAN": 0.09}, "in_r²SCAN": {"start's_distance_from_the_void_Å": 0.3, "at_the_start": {"neighbours": {"N": {"count": 2, "shortest_Å": 2.15, "mean_Å": 2.17}, "O": {"count": 4, "shortest_Å": 1.99, "mean_Å": 2.07}, "Ti": {"count": 7, "shortest_Å": 2.68, "mean_Å": 2.88}}, "charge_e": 1.72, "volume_Å³": 4.4, "moment_μB": 0.0, "cell's_moment_μB": 0.9, "atoms_near": "O 0.74 -1.84 0.10; O -1.22 0.25 -1.58; O 1.17 1.13 -1.30; N -0.63 1.99 0.54; O 0.93 0.37 1.94; N -1.55 -0.74 1.36; Ti -1.12 1.02 2.21; Ti 0.23 -1.64 2.14; Ti -0.52 2.35 -1.47; Ti 0.37 -0.10 -2.82; Ti 1.59 2.07 1.14; Ti -2.65 -1.06 -0.57; Ti 3.07 0.36 -1.32; Ti -0.01 -3.26 -1.33; O -3.43 0.81 -0.13"}, "host_atoms_displaced_over_1_Å_at_the_start": {}, "rise_in_the_cell's_pressure_on_insertion_GPa": 0.96, "estimated_change_at_a_relaxed_volume_eV": {"solution_energy": 0.0, "barrier": -0.01}, "at_the_top": {"neighbours": {"N": {"count": 1, "shortest_Å": 2.04, "mean_Å": 2.04}, "O": {"count": 3, "shortest_Å": 1.93, "mean_Å": 1.97}, "Ti": {"count": 8, "shortest_Å": 2.74, "mean_Å": 3.04}}, "charge_e": 1.74, "volume_Å³": 5.0, "moment_μB": 0.0, "cell's_moment_μB": 0.4, "atoms_near": "O -0.03 -0.50 1.86; O 0.26 0.41 -1.87; N -1.72 1.07 0.22; O 2.04 0.22 0.04; Ti 1.84 0.23 2.02; O -0.20 -2.75 -0.10; Ti -2.08 0.09 1.86; Ti -1.56 1.45 -1.83; Ti 2.18 -0.54 -1.73; O -2.21 -0.58 -1.89; N 0.47 2.91 -0.35; Ti -0.84 -2.55 1.78; Ti -0.64 -1.02 -3.04; N -2.58 -1.66 1.18; Ti 1.47 2.23 -1.96; Ti -1.27 3.00 0.66; N 1.49 2.02 2.28; O 2.62 -2.28 -0.57"}, "moving_most_across_the_top": "the guest", "at_the_end": {"neighbours": {"N": {"count": 3, "shortest_Å": 2.05, "mean_Å": 2.22}, "O": {"count": 3, "shortest_Å": 2.03, "mean_Å": 2.04}, "Ti": {"count": 7, "shortest_Å": 2.58, "mean_Å": 2.9}}, "charge_e": 1.73, "volume_Å³": 4.5, "moment_μB": 0.0, "cell's_moment_μB": 0.7}, "jump_Å": 2.24, "neighbours_left_behind": 6, "other_atoms_that_moved_over_1_Å": ["Ti 2.1"], "band": [[0.0, 0.0], [0.1, 0.96], [0.2, 0.97], [0.2, 0.93], [0.6, 1.05], [1.4, 1.34], [2.2, 0.93]], "band's_warnings": ["neb_end_point"], "other_bands'_tops_eV": ["1.35", "1.38", "1.56 (unfinished)", "3.24 (unfinished)", "3.24 (unfinished)"], "moved_with_spin": false, "rise_in_the_cell's_pressure_from_start_to_top_GPa": 0.41}}, {"cell": 2, "solution_energy_eV": {"r²SCAN": 0.15, "PBEsol": 0.01, "RPBE": 0.38}, "barrier_eV": {"r²SCAN": 0.71, "PBEsol": 0.72, "RPBE": 0.76}, "top_over_the_element_eV": {"r²SCAN": 0.86, "PBEsol": 0.73, "RPBE": 1.14}, "end_over_start_eV": {"r²SCAN": 0.35, "PBEsol": 0.4, "RPBE": 0.5}, "log10_of_the_hop's_rate_per_s": {"100 °C": {"r²SCAN": 3.4, "PBEsol": 3.2, "RPBE": 2.7, "spread": 0.7}, "400 °C": {"r²SCAN": 7.9, "PBEsol": 7.8, "RPBE": 7.5, "spread": 0.4}}, "in_r²SCAN": {"start's_distance_from_the_void_Å": 1.8, "at_the_start": {"neighbours": {"N": {"count": 2, "shortest_Å": 2.16, "mean_Å": 2.2}, "O": {"count": 3, "shortest_Å": 2.0, "mean_Å": 2.08}, "Ti": {"count": 7, "shortest_Å": 2.71, "mean_Å": 3.05}}, "charge_e": 1.73, "volume_Å³": 5.0, "moment_μB": 0.0, "cell's_moment_μB": 0.7, "atoms_near": "O -0.13 0.39 -1.96; O 1.74 -0.87 -0.60; N -1.23 1.77 0.21; O 1.33 1.11 1.36; N -0.59 -0.78 2.00; O -2.48 -0.76 -0.16; Ti 1.33 -0.66 2.27; Ti -2.19 0.77 -1.45; Ti -0.13 2.30 1.62; Ti 2.05 0.12 -2.31; Ti 1.30 -2.87 -0.63; O -0.66 -3.23 0.02; Ti -2.57 -0.70 1.95; Ti -0.65 -2.77 1.96; N 2.63 1.85 -1.33; O 0.18 -2.49 -2.43; Ti 3.11 1.70 0.51"}, "host_atoms_displaced_over_1_Å_at_the_start": {}, "rise_in_the_cell's_pressure_on_insertion_GPa": 1.24, "estimated_change_at_a_relaxed_volume_eV": {"solution_energy": -0.03, "barrier": 0.02}, "at_the_top": {"neighbours": {"N": {"count": 2, "shortest_Å": 2.01, "mean_Å": 2.15}, "O": {"count": 3, "shortest_Å": 1.99, "mean_Å": 2.07}, "Ti": {"count": 6, "shortest_Å": 2.45, "mean_Å": 2.89}}, "charge_e": 1.72, "volume_Å³": 4.7, "moment_μB": 0.0, "cell's_moment_μB": 0.7, "atoms_near": "O 0.38 -1.03 1.66; N 1.70 -0.45 -0.96; O -0.78 1.65 1.05; O -0.21 1.49 -1.50; N -2.19 -0.48 0.43; Ti -2.00 1.25 -0.65; Ti 2.30 -0.66 0.99; O -1.07 -1.62 -1.87; Ti -1.48 -0.85 2.18; O 1.93 1.21 1.74; Ti 1.06 0.53 -2.75; Ti 0.99 -2.18 -2.03; O 0.71 -3.12 -0.26; Ti 0.53 2.60 2.15; Ti 0.26 -3.03 1.66; Ti -3.03 -1.56 -0.98; Ti 0.80 3.29 -1.07"}, "moving_most_across_the_top": "the guest", "at_the_end": {"neighbours": {"N": {"count": 1, "shortest_Å": 2.02, "mean_Å": 2.02}, "O": {"count": 4, "shortest_Å": 1.96, "mean_Å": 2.03}, "Ti": {"count": 7, "shortest_Å": 2.48, "mean_Å": 2.93}}, "charge_e": 1.72, "volume_Å³": 4.5, "moment_μB": 0.0}, "jump_Å": 3.53, "neighbours_left_behind": 10, "other_atoms_that_moved_over_1_Å": [], "band": [[0.0, 0.0], [0.5, 0.13], [1.1, 0.19], [1.1, 0.21], [1.3, 0.13], [1.6, 0.16], [2.1, 0.54], [2.6, 0.76], [3.1, 0.55], [3.5, 0.37]], "other_bands'_tops_eV": ["0.76", "1.21 (unfinished)", "2.60 (unfinished)", "2.78 (unfinished)"], "moved_with_spin": false, "rise_in_the_cell's_pressure_from_start_to_top_GPa": -0.51}}, {"cell": 3, "solution_energy_eV": {"r²SCAN": -0.87, "PBEsol": -1.0, "RPBE": -0.4}, "barrier_eV": {"r²SCAN": 1.75, "PBEsol": 1.56, "RPBE": 1.5}, "top_over_the_element_eV": {"r²SCAN": 0.88, "PBEsol": 0.56, "RPBE": 1.1}, "end_over_start_eV": {"r²SCAN": 1.69, "PBEsol": 1.51, "RPBE": 1.39}, "log10_of_the_hop's_rate_per_s": {"100 °C": {"r²SCAN": -10.8, "PBEsol": -8.1, "RPBE": -7.3, "spread": 3.5}, "400 °C": {"r²SCAN": 0.0, "PBEsol": 1.5, "RPBE": 1.9, "spread": 1.9}}, "in_r²SCAN": {"start's_distance_from_the_void_Å": 2.4, "at_the_start": {"neighbours": {"O": {"count": 5, "shortest_Å": 1.98, "mean_Å": 2.04}, "Ti": {"count": 6, "shortest_Å": 2.74, "mean_Å": 3.09}}, "charge_e": 1.75, "volume_Å³": 4.7, "moment_μB": 0.0, "cell's_moment_μB": 0.2, "atoms_near": "O -0.11 1.44 -1.36; O -1.71 -1.05 0.01; O 0.53 -1.69 -0.98; O -0.04 1.47 1.47; O 0.93 -0.89 1.64; O 2.52 0.43 -0.37; Ti 2.21 -1.61 0.15; Ti -0.41 2.79 0.05; Ti -0.32 0.25 3.00; Ti -0.95 -2.94 -0.46; N -2.72 1.59 0.08; N -2.28 -0.05 -2.45; O 1.49 -0.01 -3.02; Ti -2.64 -1.43 1.58; Ti -2.05 2.00 -1.88; Ti -0.49 -0.04 -3.45"}, "host_atoms_displaced_over_1_Å_at_the_start": {"N": 2, "Ti": 1}, "rise_in_the_cell's_pressure_on_insertion_GPa": -0.6, "estimated_change_at_a_relaxed_volume_eV": {"solution_energy": -0.01, "barrier": 0.0}, "at_the_top": {"neighbours": {"O": {"count": 4, "shortest_Å": 1.87, "mean_Å": 2.04}, "Ti": {"count": 7, "shortest_Å": 2.85, "mean_Å": 3.06}}, "charge_e": 1.73, "volume_Å³": 5.4, "moment_μB": 0.0, "cell's_moment_μB": 0.6, "atoms_near": "O 1.40 -0.47 -1.16; O -1.39 0.73 1.04; O -0.31 -1.65 0.99; O 1.98 1.11 0.91; N -0.11 2.79 -0.15; Ti 0.88 -2.66 -0.55; Ti 1.67 2.21 -0.77; Ti -2.08 2.07 -0.36; O -1.17 0.42 -2.72; Ti -1.66 -0.69 2.39; Ti -0.66 2.23 2.12; Ti 1.07 -2.14 2.21; O -0.78 -2.77 -1.62; Ti 3.35 -0.08 -0.21; N 2.43 -2.34 0.79"}, "moving_most_across_the_top": "the guest", "at_the_end": {"neighbours": {"O": {"count": 4, "shortest_Å": 1.89, "mean_Å": 1.96}, "Ti": {"count": 8, "shortest_Å": 2.81, "mean_Å": 3.05}}, "charge_e": 1.73, "volume_Å³": 5.1, "moment_μB": 0.0, "cell's_moment_μB": 0.7}, "jump_Å": 2.13, "neighbours_left_behind": 6, "other_atoms_that_moved_over_1_Å": ["O 1.0"], "band": [[0.0, 0.0], [0.0, 0.06], [0.1, 0.07], [0.4, 0.31], [1.1, 1.03], [1.8, 1.7], [2.1, 1.64]], "other_bands'_tops_eV": ["1.70"], "moved_with_spin": false, "rise_in_the_cell's_pressure_from_start_to_top_GPa": 1.08}}, {"cell": 3, "doubts": ["Some of these results are doubtful; see the notes after them."], "solution_energy_eV": {"r²SCAN": 0.25, "PBEsol": -0.12, "RPBE": 0.51}, "barrier_eV": {"r²SCAN": 0.88, "PBEsol": 1.09, "RPBE": 0.74}, "top_over_the_element_eV": {"r²SCAN": 1.13, "PBEsol": 0.97, "RPBE": 1.25}, "end_over_start_eV": {"r²SCAN": -0.3, "PBEsol": -0.21, "RPBE": -0.24}, "log10_of_the_hop's_rate_per_s": {"100 °C": {"r²SCAN": 1.1, "PBEsol": -1.8, "RPBE": 2.9, "spread": 4.7}, "400 °C": {"r²SCAN": 6.6, "PBEsol": 5.0, "RPBE": 7.6, "spread": 2.6}}, "in_r²SCAN": {"start's_distance_from_the_void_Å": 0.9, "at_the_start": {"neighbours": {"N": {"count": 4, "shortest_Å": 2.07, "mean_Å": 2.31}, "O": {"count": 2, "shortest_Å": 1.95, "mean_Å": 1.98}, "Ti": {"count": 8, "shortest_Å": 2.54, "mean_Å": 2.97}}, "charge_e": 1.71, "volume_Å³": 4.6, "moment_μB": 0.0, "atoms_near": "O -1.78 0.55 0.58; O -0.15 1.63 -1.18; N -1.08 -1.35 -1.14; N 0.59 -0.20 2.12; N 0.87 -2.23 0.43; N 2.16 -0.46 -1.21; Ti 2.32 -0.62 0.81; Ti -1.87 0.46 -1.79; Ti 0.96 -2.05 -1.62; Ti 0.76 1.80 2.02; N 2.29 1.65 0.58; Ti -1.63 -0.19 2.65; Ti -2.84 -1.29 0.19; O -1.57 -2.15 1.75; Ti 0.41 -2.30 2.35; Ti -0.86 -3.32 0.04; N -0.08 3.34 0.90; Ti -1.62 3.04 -0.42; Ti 1.33 3.19 -0.54"}, "host_atoms_displaced_over_1_Å_at_the_start": {"N": 1, "O": 4, "Ti": 1}, "rise_in_the_cell's_pressure_on_insertion_GPa": 0.2, "estimated_change_at_a_relaxed_volume_eV": {"solution_energy": 0.0, "barrier": -0.08}, "at_the_top": {"neighbours": {"N": {"count": 2, "shortest_Å": 1.96, "mean_Å": 2.04}, "O": {"count": 2, "shortest_Å": 1.85, "mean_Å": 1.92}, "Ti": {"count": 8, "shortest_Å": 2.71, "mean_Å": 2.89}}, "charge_e": 1.68, "volume_Å³": 4.8, "moment_μB": 0.0, "cell's_moment_μB": 1.1, "atoms_near": "O -1.58 0.96 -0.17; N 1.41 -1.35 -0.05; O 0.70 0.60 -1.75; N 1.19 0.85 1.53; Ti 1.17 -1.41 2.00; Ti 2.65 0.57 -0.26; Ti -1.03 1.79 -1.98; Ti -2.71 -0.66 -0.74; Ti 0.02 -2.87 -0.38; Ti 0.69 2.73 0.72; Ti 1.69 -1.26 -2.13; N -2.01 -2.24 0.16; O -1.88 -0.23 -2.48; Ti -0.46 0.84 3.00; N -0.05 -3.02 1.68; N -0.99 2.62 2.04; N 0.12 -2.54 -2.39; Ti -2.53 2.30 0.85; N -0.30 3.38 -1.03"}, "moving_most_across_the_top": "Ti, 5.7 Å from the guest", "at_the_end": {"neighbours": {"N": {"count": 4, "shortest_Å": 2.14, "mean_Å": 2.24}, "O": {"count": 2, "shortest_Å": 1.91, "mean_Å": 2.2}, "Ti": {"count": 6, "shortest_Å": 2.54, "mean_Å": 2.89}}, "charge_e": 1.72, "volume_Å³": 4.8, "moment_μB": 0.0, "cell's_moment_μB": 0.1}, "jump_Å": 3.04, "neighbours_left_behind": 12, "other_atoms_that_moved_over_1_Å": ["Ti 2.0", "Ti 1.9", "O 1.4", "O 1.2", "O 1.1"], "band": [[0.0, 0.0], [0.2, 0.19], [1.2, 0.54], [1.7, 0.58], [1.8, 0.55], [1.7, 0.65], [1.7, 0.9], [1.7, 0.24], [1.9, 0.29], [2.4, -0.04], [3.0, -0.27]], "other_bands'_tops_eV": ["2.15", "3.20 (unfinished)", "3.61 (unfinished)"], "proposed_paths_that_gave_no_band": 2, "moved_with_spin": false, "rise_in_the_cell's_pressure_from_start_to_top_GPa": 1.75}, "notes_on_the_results": {"doubts": ["The motion across the top is chiefly that of other atoms, so the barrier of the hopping atom's own step may differ."]}}], "run_times": ["a search for paths on the learned potential PET-MAD-S 1.6 (121 atoms): 5,523 s on 16 vCPUs (AMD EPYC).", "r²SCAN relaxations and elastic bands in our DFT code, for a guest in a void, 16 runs (121 atoms): 26 to 128 s each on one H100.", "searches for saddles and their ends with a learned potential, and not DFT, 8 runs (121 atoms): 53 to 130 s each on one shared H100.", "searches for lower electronic states, and single points in r²SCAN, PBEsol and RPBE, in our DFT code, 8 runs (120 to 121 atoms): 42 to 265 s each on one H100.", "a search for paths on the learned potential PET-MAD-S 1.6, 2 runs (121 atoms): 2,216 to 2,532 s each on 4 vCPUs (AMD EPYC).", "r²SCAN relaxation of an element's crystal in our DFT code (2 atoms): 9 s on 8 vCPUs (AMD EPYC).", "PBEsol relaxation of an element's crystal in our DFT code (2 atoms): 7 s on 8 vCPUs (AMD EPYC).", "RPBE relaxation of an element's crystal in our DFT code (2 atoms): 52 s on 8 vCPUs (Intel Xeon).", "searches for lower electronic states, and single points in r²SCAN, PBEsol and RPBE, in our DFT code, 3 runs (120 atoms): 40 to 101 s each on one H200."]}